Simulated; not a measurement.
{"material": "amorphous Si₁₉Ge₁₄S₃₆Se₃₁", "family": "infrared chalcogenide glasses", "design": {"base": "S", "second": "Se", "second_percent": 31, "third": "Ge", "third_percent": 14, "fourth": "Si", "fourth_percent": 19}, "nominal_atomic_percent": {"Ge": 14.0, "S": 36.0, "Se": 31.0, "Si": 19.0}, "method": "A learned potential (a NEP) cooled 6 melts of about 100 atoms (starting temperature 1200 K) at 0.7 K/ps, under 0.3 GPa, and another, PET-MAD, annealed them. r²SCAN+rVV10 then relaxed each glass's atoms and volume at 0 K. The melts were cooled under a load, which was chosen to bring six trial glasses near their measured densities. So fast a quench leaves more disorder than a real glass has, and the composition may really crystallise or unmix. VASP then calculated the cells in r²SCAN+rVV10 at one k-point, without spin. A cell counts as relaxed if no force is over 0.15 eV/Å. A learned potential proposes how the ions follow a strain or a field, and directions in which it slides are pinned. That can leave one cell's modulus a fifth too high. The moduli are Voigt's averages, an upper bound. Neighbours are counted within 0.4 Å of the sum of their covalent radii but not across four-membered rings, and their means are over the atoms. The mean bond length averages each kind of bond's median. The formation energy is from the elements' crystals and molecules, whose runs had their own cutoff and k-meshes, with no correction. The electrons' responses are plain r²SCAN's. The spectrum is of independent electrons on a finer mesh, with the empty bands raised by HSE06's shift. Tauc's line is fitted where α is 100,000 to 400,000 per cm. The index is at 1550 nm, from that spectrum alone. The index leaves out the defects' absorption, below the Tauc gap or under 0.25 eV in r²SCAN. A nearly gapless cell's index can be a fifth from the others'.", "check_against_measurements": {"summary": "Against measurements on chalcogenide films and glasses, this method's mean error, and its root-mean-square error in a change, were: density 3% low and 4% (32 cases, and 1 with no value); Young's modulus 14% low and 20% (32 cases); index 7% high and 11% (18 cases); dielectric constant κ 4% high and 24% (8 cases, and 2 with no value); Tauc gap 22% low and 29% (27 cases). Over amorphous materials of all sorts, they were 1% high and 2% for 50 bond lengths, and 1% high and 13% for 53 coordination numbers. Between like materials the Tauc gap did no better than predicting no change. There were too few cases to judge dielectric constant κ. No formation energy or thermal conductivity was compared.", "properties": {"density": {"bar": "met", "least_change_taken_as_resolved": "10%"}, "Young's modulus": {"bar": "missed, with an error in a change of 20%, against a bar of 13% and 44% for predicting no change", "least_change_taken_as_resolved": "22%"}, "refractive index": {"bar": "missed, with an error in a change of 11%, against a bar of 3.5% and 22% for predicting no change", "least_change_taken_as_resolved": "13%"}, "mean bond length": {"bar": "missed, with an error in a change of 2.7% among films, against a bar of 2% and 22% for predicting no change", "least_change_taken_as_resolved": "4%"}, "mean coordination number": {"bar": "missed, with an error in a change of 13% (15% among films), against a bar of 10% and 69% for predicting no change", "least_change_taken_as_resolved": "17%"}}, "failed": {"Tauc gap, between like materials": "an error in a change of 29%, against a bar of 9% and 24% for predicting no change"}}, "remarks": ["Tauc's line is fitted to the cells' mean r²SCAN spectrum of independent electrons, raised by that much, where α is 100,000 to 400,000 cm⁻¹."], "density_g_per_cm3": {"mean": 2.888, "standard_error": 0.037, "cells": 6}, "youngs_modulus_gpa": {"mean": 13.101, "standard_error": 1.225, "cells": 6}, "refractive_index": {"mean": 2.059, "standard_error": 0.017, "cells": 4}, "static_dielectric_constant": {"mean": 5.781, "standard_error": 0.097, "cells": 4}, "tauc_gap_ev": {"mean": 2.296, "standard_error": 0.064, "cells": 4}, "mean_coordination": {"mean": 2.643, "standard_error": 0.006, "cells": 6}, "mean_bond_length_angstrom": {"mean": 2.246, "standard_error": 0.001, "cells": 6}, "formation_energy_ev_per_atom": {"mean": -0.408, "standard_error": 0.003, "cells": 6}, "reuss_lower_bound_on_youngs_modulus_gpa": 9.744, "neighbours": {"Ge": {"S": {"number": 1.881, "median_distance_angstrom": 2.243}, "Se": {"number": 1.929, "median_distance_angstrom": 2.377}}, "S": {"Ge": {"number": 0.731, "median_distance_angstrom": 2.243}, "Se": {"number": 0.028, "median_distance_angstrom": 2.207}, "Si": {"number": 1.25, "median_distance_angstrom": 2.138}}, "Se": {"Ge": {"number": 0.871, "median_distance_angstrom": 2.377}, "S": {"number": 0.032, "median_distance_angstrom": 2.207}, "Se": {"number": 0.129, "median_distance_angstrom": 2.366}, "Si": {"number": 0.989, "median_distance_angstrom": 2.284}}, "Si": {"S": {"number": 2.368, "median_distance_angstrom": 2.138}, "Se": {"number": 1.614, "median_distance_angstrom": 2.284}}}, "spectrum": {"note": "Near and below the gap it includes the defect states that so fast a quench leaves.", "photon_energy_ev": [1.3, 1.8, 2.3, 2.8, 3.3, 3.8, 4.3, 4.8, 5.3], "epsilon_2": [0.003, 0.457, 0.171, 0.407, 1.005, 1.842, 2.311, 3.15, 4.261]}, "notes_on_the_results": {"remarks": ["HSE06's highest filled and lowest empty levels at Γ, which may be a defect's, lie 1.19, 2.23, 1.54, 2.40 eV apart in the cells. It puts the six levels on each side of the gap 0.66 eV further apart, on average, than r²SCAN does.", "The cells' own indices are 2.070, 2.029, 2.103, 2.033, and those cells' mean density is 2.857 g/cm³."]}, "run_times": ["melt and quench on a learned NEP in LAMMPS, and an anneal on PET-MAD-S 1.6, 6 runs (100 atoms): 1,028 to 1,270 s each on 4 vCPUs (AMD EPYC).", "r²SCAN+rVV10 relaxation in VASP, 6 runs (100 atoms): 524 to 1,717 s each on 16 vCPUs (AMD EPYC, Intel Xeon).", "r²SCAN response to a field in VASP, 4 runs (100 atoms): 1,955 to 2,726 s each on 16 vCPUs (AMD EPYC).", "r²SCAN+rVV10 force constants in VASP, 4 runs (100 atoms): 564 to 1,405 s each on 16 vCPUs (AMD EPYC, Intel Xeon).", "r²SCAN+rVV10 elastic constants in VASP, 6 runs (100 atoms): 1,078 to 1,606 s each on 16 vCPUs (AMD EPYC, Intel Xeon).", "HSE06 levels in VASP, 4 runs (100 atoms): 133 to 197 s each on 16 vCPUs (AMD EPYC).", "r²SCAN optical spectrum in VASP, 4 runs (100 atoms): 634 to 961 s each on 16 vCPUs (AMD EPYC)."]}